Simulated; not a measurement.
{"formula": "HgIn2Ga2Cl6", "space_group": "P-1", "property": "relaxed structure and formation energy", "method": {"name": "r²SCAN+rVV10", "program": "our DFT code"}, "notes": ["The values with spin–orbit coupling rest on a further run, with no atom moved. All the others leave it out. In our tests on six compounds, our DFT code and VASP differed by 0.01 eV per atom on average in the coupling's effect on the formation energy.", "The hull is built from a list of measured and predicted phases of these elements, in the same method. Most of those were relaxed by a learned potential and then loosely by DFT, which in a few left the potential's cell as it was.", "A label such as Cl1 counts that element's sites, in the structure's order.", "Our list of phases has no other structure of this formula, so none was compared.", "The gap of a halide in r²SCAN+rVV10 is typically 25 to 35% too narrow, by our tests."], "caution": "Some of these results are doubtful; see the notes after them.", "structure": {"cell": {"a": 5.631, "b": 8.848, "c": 7.958, "alpha": 64.39, "beta": 76.91, "gamma": 61.66}, "sites": [["Hg", "1a", 0, 0, 0], ["In", "2i", 0.2908, 0.0457, 0.2648], ["Ga", "2i", 0.326, 0.5518, 0.6093], ["Cl", "2i", -0.0777, 0.7441, 0.4743], ["Cl", "2i", 0.2621, 0.3363, 0.8694], ["Cl", "2i", 0.3365, 0.7409, 0.7255]], "relaxed_in": "r²SCAN+rVV10", "before_relaxation": {"source": "a calculated one from the Alexandria database", "space_group": "P-1", "cell": {"a": 7.02, "b": 8.078, "c": 8.321, "alpha": 66.92, "beta": 79.08, "gamma": 66.76}, "sites": [["Hg", "1a", 0, 0, 0], ["In", "2i", 0.2532, 0.0636, 0.2688], ["Ga", "2i", 0.3754, 0.5529, 0.6093], ["Cl", "2i", 0.0462, 0.7134, 0.5109], ["Cl", "2i", 0.3646, 0.3178, 0.8644], ["Cl", "2i", 0.4164, 0.7915, 0.6655]]}}, "values": {"formation_energy_eV_per_atom": -1.032, "energy_above_hull_meV_per_atom": 47, "cohesive_energy_eV_per_atom": 2.85, "band_gap_eV": 2.45, "gap_is_direct": false, "least_direct_gap_eV": 2.71, "density_g_per_cm3": 4.13, "volume_Å3_per_atom": 28.6, "magnetic_order": "none", "formation_energy_with_spin_orbit_eV_per_atom": -1.022, "band_gap_with_spin_orbit_eV": 2.4, "least_direct_gap_with_spin_orbit_eV": 2.67, "dimensions_of_bonding": 3, "is_polar": false, "nearest_neighbours_Å": {"Ga–Cl": 2.22, "In–Cl": 3.05, "Hg–In": 3.2}, "neighbours": {"Hg": "2 In at 3.20 Å (180° apart)", "In": "7 Cl at 3.05 to 3.57 Å and 1 Hg at 3.20 Å [1 more Cl at 3.75 Å]", "Ga": "3 Cl (1 at 2.22, 1 at 2.25 and 1 at 2.26 Å) and 1 Ga at 2.42 Å [GaCl₃, with angles of 97, 101 and 107°]", "Cl1": "1 Ga at 2.25 Å and 2 In at 3.05 and 3.52 Å", "Cl2": "1 Ga at 2.22 Å and 2 In at 3.06 and 3.57 Å", "Cl3": "1 Ga at 2.26 Å and 3 In (1 at 3.12 and 2 at 3.46 Å)"}, "shortest_distances_of_other_pairs_Å": {"In–Ga": 3.94}, "lowest_mixture_of_other_formulas": [{"formula": "InGaCl4", "space_group": "P2/c", "share_of_atoms": 0.706, "formation_energy_eV_per_atom": -1.314, "structure_is_by_analogy": true}, {"formula": "In7Cl9", "space_group": "Pa-3", "share_of_atoms": 0.133, "formation_energy_eV_per_atom": -1.137, "structure_is_from": "the Materials Project"}, {"formula": "Hg15In", "space_group": "P4/mmm", "share_of_atoms": 0.097, "formation_energy_eV_per_atom": -0.006, "structure_is_by_analogy": true}, {"formula": "Ga", "share_of_atoms": 0.064}], "energy_above_that_mixture_meV_per_atom": 47}, "notes_on_the_results": {"notes": ["DFT reaches this structure both by itself and after a learned potential has taken the relaxation's first steps. No distortion of lower symmetry was looked for, except any that an order of spins or orbitals brings, so the crystal may be unstable against one.", "The crystal's relaxation moved far from the starting structure.", "Through its 7 Cl, In shares a face with 1 In, edges with 2 In and 1 Ga, and corners with 2 In and 5 Ga. Through its 3 Cl, Ga shares an edge with 1 In, and corners with 5 In. That count leaves out Hg.", "The formation energy is relative to solid Hg, fcc In, α-Ga and Cl₂ molecules.", "No moments survive from a start with parallel spins.", "The band gap is indirect, from Γ to the zone-boundary point k = (0.5, 0.5, 0). The least direct gap lies at a point near k = (0.19, −0.33, 0.02). Here k is in the reciprocal axes of the conventional cell."], "on_the_method": {"known_error": "On compounds with a large volume per atom in our tests, it missed measured formation enthalpies by 0.06 eV per atom and volumes by 1.7% on average. Its competing phases and elements may have used any of our builds. Put on one zero, their energies agreed within 0.13 meV per atom in nine of ten, but about one magnetic run in fifty ended in another state."}}, "run_times": {"relaxation_and_ground_state": ["The learned potential PET-MAD, first guess at the structure, which DFT may not use (11 atoms): 13 s on 4 vCPUs (AMD EPYC).", "Our DFT code, r²SCAN+rVV10 single point, 2 runs (11 atoms, 36 k-points, spin-polarised): 10 to 14 s each on 16 vCPUs (Intel Xeon).", "Our DFT code, r²SCAN+rVV10 single point (11 atoms, 36 k-points): 19 s on 4 vCPUs (Intel Xeon).", "Our DFT code, r²SCAN+rVV10 relaxation, 5 runs (11 atoms): from 7 s (36 k-points, 2 steps) to 16 s (36 k-points, 13 steps) on 16 vCPUs (Intel Xeon), summing to 57 s.", "Our DFT code, r²SCAN+rVV10 single point with band energies, 2 runs (11 atoms, 36 k-points): 11 s (bands at 30 k-points) and 12 s (bands at 149 k-points) on 16 vCPUs (Intel Xeon).", "Our DFT code, r²SCAN+rVV10 single point with band energies (11 atoms, 36 k-points, bands at 15 k-points): 22 s on 4 vCPUs (Intel Xeon).", "Our DFT code, r²SCAN+rVV10+SOC single point with band energies (11 atoms, 36 k-points, bands at 15 k-points): 46 s on 16 vCPUs (Intel Xeon).", "Together these used 44 vCPU-minutes."]}}